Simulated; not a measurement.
{"formula": "Rb4RhSbCl12", "space_group": "P4/mmm", "property": "Mössbauer parameters", "of": {"nucleus": "121Sb"}, "method": {"name": "r²SCAN+rVV10", "program": "dft", "known_error": "In our tests its isomer shifts missed 16 measured ones by 0.5 mm/s on average, and its quadrupole couplings missed 83 measured ones of various elements, three of them Sb's, by 10% in the median."}, "notes": ["The parameters are for atoms at rest. Velocities are for the γ ray of 37.13 keV. The coupling is eQVzz, for the ground level's tabulated quadrupole moment Q of −543 mb (Stone, IAEA, INDC(NDS)-0833, 2021).", "The isomer shift is against InSb, from the density at the nucleus by a straight line that is fitted to the measured shifts of 16 sites. In our tests that line put InSb itself at +0.47 mm/s, and not at zero. How well it ranks similar crystals hasn't been tested.", "Spin–orbit coupling is left out, which can move the gradients at and beside Sb. In our tests it moved some heavy elements' by next to nothing, and Bi's in Bi₂Se₃ by over half."], "caution": "The crystal's structure or ground state is in some doubt; see the notes after the results.", "values": {"sites": {"Sb": {"isomer_shift_mm_per_s": 4.16, "quadrupole_coupling_mm_per_s": 0.03, "Vzz_1e21_V_per_m2": -0.062, "asymmetry": 0, "Vzz_axis": "along c (towards a neighbouring Cl)"}}}, "structure": {"cell": {"a": 6.994, "c": 9.917}, "sites": [["Rb", "4i", 0, 0.5, 0.2229], ["Rh", "1a", 0, 0, 0], ["Sb", "1d", 0.5, 0.5, 0.5], ["Cl", "2g", 0, 0, 0.2381], ["Cl", "2h", 0.5, 0.5, 0.2585], ["Cl", "4j", 0.2383, 0.2383, 0], ["Cl", "4k", 0.258, 0.258, 0.5]], "relaxed_in": "r²SCAN+rVV10", "starting_structure": "a calculated one from the Materials Project"}, "ground_state": {"method": "r²SCAN+rVV10", "program": "dft", "energy_above_hull_meV_per_atom": 0, "magnetic_order": "none"}, "notes_on_the_results": {"notes": ["By Löwdin's projections, Sb's valence shell holds 1.29 s and 2.20 p electrons, of which the p orbital along the axis of Vzz holds 0.73 electrons, and the two across it 0.73 each on average. These counts move charge from anions to cations, so they compare only between sites with like neighbours, and to about 0.03 electron. In our tests an imbalance of under 0.2 electron followed the gradient poorly. In a few test crystals an s electron was worth about −19 mm/s of shift, and a p electron +1.", "The remaining notes are on the crystal's structure and ground state.", "In r²SCAN+rVV10, a gap as narrow as this crystal's is often half the real one, or less."]}, "run_times": {"this_property": ["r²SCAN+rVV10 single point with electric field gradients (18 atoms, 96 k-points): 17 s on 4 vCPUs (AMD EPYC).", "r²SCAN+rVV10 single point (18 atoms, 96 k-points): 23 s on 4 vCPUs (AMD EPYC).", "Together these used 2.7 vCPU-minutes."]}}